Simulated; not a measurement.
{"formula": "GaBr3", "space_group": "P2_1/c", "property": "an error bar on a formation energy", "method": {"name": "BEEF-vdW's ensemble, starting from the crystal as relaxed in r²SCAN+rVV10", "program": "VASP 6.6.1", "settings": {"compare": "elements"}, "run_in": "BEEF-vdW", "as_run": ["Energies in BEEF-vdW, by VASP. Each spread is one standard deviation over its ensemble of functionals, with the structures and densities held.", "The crystal was relaxed again in BEEF-vdW, and its volume grew by 22.6%."], "by_quantity": ["formation energy: BEEF-vdW, with its ensemble's spread"], "in_general": "The crystal, its elements and competing phases are relaxed in BEEF-vdW, which has an ensemble of variants (Wellendorff et al., 2012). All variants are GGAs with the same dispersion, so their spread misses shared errors. Of our 124 nonmagnetic compounds, 65% had a measured enthalpy within one spread. BEEF-vdW's formation enthalpies averaged 0.18 eV per atom too shallow for insulators, 0.12 for carbides, nitrides and borides, and about right for intermetallics. VASP gives the energies, their parts, forces and stresses, and ASE makes the ensemble's members from the parts. Our own scripts step the structures to their minima, take differences between phases, and work out the members' spread and shares."}, "notes": ["Energies in BEEF-vdW, by VASP. Each spread is one standard deviation over its ensemble of functionals, with the structures and densities held.", "It wasn't set against any competing phase."], "values": {"formation_energy_in_BEEF-vdW_in_eV_per_atom": "-0.852 (relaxed again to a b axis 8% longer than its ground state's)", "spread_of_the_formation_energy_over_BEEF-vdW's_ensemble_in_eV_per_atom": "0.067 (relaxed again to a b axis 8% longer than its ground state's)"}, "structure": {"cell": {"a": 8.793, "b": 5.536, "c": 10.9, "beta": 107.8}, "sites": [["Ga", "4e", 0.2019, 0.0016, 0.0498], ["Br", "4e", 0.0008, 0.7271, 0.3831], ["Br", "4e", 0.3307, 0.2447, 0.4516], ["Br", "4e", 0.3318, 0.7506, 0.712]], "relaxed_in": "r²SCAN+rVV10", "starting_structure": "a measured one from the Crystallography Open Database"}, "notes_on_the_results": {"notes": ["The crystal was relaxed again in BEEF-vdW, and its volume grew by 22.6%.", "Formation energy: −0.852 eV per atom, with a spread of 0.067, from α-Ga (space group Cmce) and solid Br₂ (space group Cmce).", "In BEEF-vdW the crystal relaxed again to a b axis 8% longer than its ground state's. So a difference from a value for the ground state's structure may be partly the structure's."], "on_the_method": {"uncertainty_of_the_calculation": {"formation energy": "0.07 eV per atom"}}}, "run_times": {"this_calculation": ["VASP, BEEF-vdW single point (16 atoms, 12 k-points, light settings): 31 s on 32 vCPUs (AMD EPYC).", "The learned potential PET-OMat, finite-difference Hessian to precondition DFT's relaxation, 3 runs (16 atoms): 9 to 11 s each on 4 vCPUs (AMD EPYC), summing to 31 s.", "VASP, BEEF-vdW relaxation, 3 runs (16 atoms): from 2.9 min (12 k-points, 3 steps) to 4.2 min (36 k-points, 3 steps) on 32 vCPUs, summing to 11 min.", "VASP, BEEF-vdW single point with its error ensemble (16 atoms, 36 k-points): 1.8 min on 32 vCPUs (AMD EPYC).", "VASP, BEEF-vdW single point with its error ensemble, 2 runs (4 atoms): 30 s (144 k-points) and 2.6 min (1,440 k-points) on 16 vCPUs.", "Together these used 8.0 vCPU-hours."]}}